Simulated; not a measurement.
{"formula": "Cs3Sc2USe6", "space_group": "C2/m", "property": "magnetic ordering temperature, exchange couplings and magnons", "method": {"name": "r²SCAN linear response, with a classical Monte Carlo", "program": "The DFT code and UppASD 6.0.2", "known_error": "Our tests had too few crystals with such spins to give its error."}, "notes": ["These values belong to the calculated collinear order, which may well not be the real one, and another order would have others.", "The spins are turned slightly, with all the electrons free to relax, and the energy is mapped on E = −Σ J e·e over pairs of unit vectors, so a positive J favours parallel spins.", "The response is on a k-mesh of 140 points, with 252 empty bands and a smearing of 0.1 eV.", "The Curie–Weiss temperature is much rougher than an ordering temperature, and can have the wrong sign where couplings compete.", "With the same couplings, quantum spins S would have mean-field and Curie–Weiss temperatures (S + 1)/S times as large as these classical ones.", "The remaining notes are on the crystal's structure and ground state.", "A partly filled 5f shell has several states in r²SCAN, and a calculation can end in one that is up to 0.1 eV per atom above the lowest, with another gap and another ranking of the magnetic orders.", "The ground state's moments on uranium are the spins alone, without the orbital moments that spin–orbit coupling brings. The real moments on uranium, and their order, may be quite different, or they may vanish.", "r²SCAN puts the filled 5f levels of uranium too high and the empty ones too low, so the real gap may be much wider than r²SCAN's.", "r²SCAN+rVV10 can choose the wrong magnetic order, or give one to a crystal that really has none."], "caution": "Some of these results are doubtful; see the notes after them.", "structure": {"cell": {"a": 7.138, "b": 12.362, "c": 8.623, "beta": 106.05}, "sites": [["Cs", "2a", 0, 0, 0], ["Cs", "4g", 0, 0.3366, 0], ["Sc", "4h", 0, 0.1669, 0.5], ["U", "2d", 0, 0.5, 0.5], ["Se", "4i", 0.2093, 0, 0.6811], ["Se", "8j", 0.2365, 0.3244, 0.6826]], "relaxed_in": "r²SCAN+rVV10", "starting_structure": "a calculated one from the Alexandria database"}, "values": {"neel_temperature_K": null}, "ground_state": {"method": "r²SCAN+rVV10", "program": "dft", "energy_above_hull_meV_per_atom": 13, "magnetic_order": "antiferromagnetic"}, "notes_on_the_results": {"notes": ["Because of the f moments of U, none of the figures below is given as a value.", "In this calculation it is an insulator, with a gap of 0.13 eV. That is judged on a k-mesh, between whose points so narrow a gap may close. Its spins are U 3.01 μB, with what they induce around them. Spin–orbit coupling is left out, and the functional describes the f moments of U badly, so what follows may be far from the truth.", "The chief couplings in meV, each with the first atom's number of such neighbours and how their spins lie: U–U +0.36 (6 at 7.14 Å, 67% opposed), +0.06 (2 at 8.62 Å, opposed), +0.07 (2 at 9.55 Å, parallel), +0.06 (4 at 10.41 Å, half opposed), +0.18 (6 at 12.36 Å, 67% opposed).", "All of one atom's couplings add up to: U −0.57 meV. In such a sum each counts as positive where it favours this order. The model fades them out between 7 and 14 Å, and each sum is of the faded ones, though the chief couplings are given whole. Pairs that the crystal's symmetry relates have different couplings in this order, which no Heisenberg model on a rigid lattice would give. The couplings are therefore averaged, and then add up to: U −0.72 meV. In the model, parallel spins lie 1.7 meV per spin below this order, with the structure held.", "Cooled in UppASD, the model ends in another collinear order, 1.7 meV per spin below this order. In that state the U–U pairs at 7.14 Å that are opposed in this order have a mean cosine of +1.00, and the U–U pairs at 8.62 Å that are opposed in this order have a mean cosine of +1.00. That is for the averaged couplings. With those that were calculated, a small turn lowers this order's energy markedly, so a canted state or another order may lie lower.", "In a classical Monte Carlo (UppASD) the cooled state orders at 7.6 K, against 10 K in mean field. That state isn't the collinear order that was calculated. Couplings from small turns may not hold so far from the calculated order, so they suggest only that turning some spins would lower it. The Curie–Weiss temperature is +10 K for these classical spins.", "In our tests this response put near neighbours' couplings up to about 4 meV too far in favour of the order that it started from. With couplings as weak as these, that can decide whether the order is stable, and raise its temperature and its magnons' energies and speeds.", "The remaining notes are on the crystal's structure and ground state.", "The ground state's band edges weren't searched for again with spin–orbit coupling, so its gap with that may be too wide."]}, "run_times": {"this_property": ["r²SCAN single point (24 atoms, 24 k-points, spin-polarised, light settings): 2.0 min on 16 vCPUs (Intel Xeon).", "r²SCAN single point with exchange couplings (24 atoms, 140 k-points, spin-polarised): 83 min on 32 vCPUs (Intel Xeon).", "UppASD, classical Heisenberg Monte Carlo temperature scan with the model's ground state (2 spins and 30 couplings per cell, supercells of some thousands of spins): 26 s on 16 vCPUs (AMD EPYC).", "Together these used 45 vCPU-hours."]}}